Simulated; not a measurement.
{"series": "on α-cristobalite SiO₂(101) with 4.9 single silanols per nm²: first a precursor of Si binds at O–H and loses H as H₂; and in this step H₂O replaces the grafted group's H with OH, releasing H₂", "what_changes": "the rest of the precursor", "about": "These values are gathered from the members' own records, and the series may have further members that aren't given here. A pair of members is compared in the methods that have both. The methods disagree on it if two put it in opposite orders, each by more than any stated margin, and it's otherwise too close to tell if one is within that margin. Signs are counted likewise. A percentage is null where the mean size is within the margin. Agreement between methods doesn't show that they're right.", "quantities": [{"quantity": "the barrier from the lowest earlier minimum on the surface to the saddle, in eV", "methods_and_checks": ["Plane-wave PAW DFT on slabs in VASP 6.6.1, with no zero-point terms. A learned potential proposed the structures, r²SCAN+rVV10 converged them, and any other method is a single point on those. This sort of step missed our check against measurements. Against 4 measured apparent activation energies, of silanes with silica's OH and of water with Al–CH₃, with zero-point terms added, r²SCAN+rVV10 was off by 0.27 eV on average (31% of their mean size), and too low in 2. On the same structures the error was 0.26 eV (30%) in HSE06-D3(BJ), 0.28 eV (33%) in rev-vdW-DF2, 0.48 eV (56%) in RPBE. Of 5 differences over 0.3 eV between those cases, r²SCAN+rVV10 had the right sign in 3, and was off by 0.45 eV (55%) on average. One reference was measured in supercritical CO₂, and one is our slope through two measured rates. No barrier of a metal precursor, or on a nitride, was checked. As a rough test of energies, one molecule's ligand exchanges in r²SCAN+rVV10 released this share of a whole cycle's measured heat, which includes the film's condensation: 72% for Al₂O₃. These checks, and any counts of repeated searches, are from calculations in our DFT code, another code. On our DFT code's structures for 81 cases, VASP's barriers and energies differed from that code's by a mean 0.016 eV in r²SCAN+rVV10 (1.4% of their mean size), by 0.009 eV or less in HSE06-D3(BJ) and RPBE (under 1%), and by 0.031 eV in rev-vdW-DF2 (3%). In the 38 quickest of 64 cases that were repeated whole, r²SCAN+rVV10's values differed by a median 0.013 eV (1%). But three of those searches ended with another path or site, and had values up to fourfold, or 1.5 eV, apart. RPBE has no dispersion term, so can put a state that dispersion binds, as it does a large adsorbed molecule, far too high. The methods' agreement is therefore also counted without it. A value “on a cluster” is a hybrid's on the slab, corrected to the named method on a cluster that is cut from it, and so isn't independent of that hybrid's."], "members": [{"member": "SiH₂Me₂", "r²SCAN+rVV10": 1.43, "CCSD(T) on a cluster": 1.73, "HSE06-D3(BJ)": 1.52, "rev-vdW-DF2": 1.44, "RPBE": 1.63, "ωB97M-V on a cluster": 1.65}, {"member": "SiH₃Me", "r²SCAN+rVV10": 1.25, "CCSD(T) on a cluster": 1.6, "HSE06-D3(BJ)": 1.35, "rev-vdW-DF2": 1.27, "RPBE": 1.44, "ωB97M-V on a cluster": 1.52}], "agreement": {"margin": 0.03, "all methods but CCSD(T) on a cluster and RPBE and ωB97M-V on a cluster": {"on_each_member's_sign": {"agree": 2, "disagree": 0}, "on_each_pair's_order": {"agree": 1, "disagree": 0}}, "all methods": {"on_each_member's_sign": {"agree": 2, "disagree": 0}, "on_each_pair's_order": {"agree": 1, "disagree": 0}}, "HSE06-D3(BJ) against r²SCAN+rVV10": {"on_each_member's_sign": {"agree": 2, "disagree": 0}, "on_each_pair's_order": {"agree": 1, "disagree": 0}, "mean_difference": 0.095, "mean_absolute_difference_as_percent_of_the_mean_size": 7.1, "mean_absolute_difference_in_changes_between_members_as_percent_of_their_mean_size": 5.6}, "rev-vdW-DF2 against r²SCAN+rVV10": {"on_each_member's_sign": {"agree": 2, "disagree": 0}, "on_each_pair's_order": {"agree": 1, "disagree": 0}, "mean_difference": 0.015, "mean_absolute_difference_as_percent_of_the_mean_size": 1.1, "mean_absolute_difference_in_changes_between_members_as_percent_of_their_mean_size": 5.6}, "CCSD(T) on a cluster against r²SCAN+rVV10": {"on_each_member's_sign": {"agree": 2, "disagree": 0}, "on_each_pair's_order": {"agree": 1, "disagree": 0}, "mean_difference": 0.325, "mean_absolute_difference_as_percent_of_the_mean_size": 24.3, "mean_absolute_difference_in_changes_between_members_as_percent_of_their_mean_size": 27.8}, "RPBE against r²SCAN+rVV10": {"on_each_member's_sign": {"agree": 2, "disagree": 0}, "on_each_pair's_order": {"agree": 1, "disagree": 0}, "mean_difference": 0.195, "mean_absolute_difference_as_percent_of_the_mean_size": 14.6, "mean_absolute_difference_in_changes_between_members_as_percent_of_their_mean_size": 5.6}, "ωB97M-V on a cluster against r²SCAN+rVV10": {"on_each_member's_sign": {"agree": 2, "disagree": 0}, "on_each_pair's_order": {"agree": 1, "disagree": 0}, "mean_difference": 0.245, "mean_absolute_difference_as_percent_of_the_mean_size": 18.3, "mean_absolute_difference_in_changes_between_members_as_percent_of_their_mean_size": 27.8}}}, {"quantity": "the largest rise on the whole way from the reactants to the products, any desorption included, in eV", "methods_and_checks": ["Plane-wave PAW DFT on slabs in VASP 6.6.1, with no zero-point terms. A learned potential proposed the structures, r²SCAN+rVV10 converged them, and any other method is a single point on those. This sort of step missed our check against measurements. Against 4 measured apparent activation energies, of silanes with silica's OH and of water with Al–CH₃, with zero-point terms added, r²SCAN+rVV10 was off by 0.27 eV on average (31% of their mean size), and too low in 2. On the same structures the error was 0.26 eV (30%) in HSE06-D3(BJ), 0.28 eV (33%) in rev-vdW-DF2, 0.48 eV (56%) in RPBE. Of 5 differences over 0.3 eV between those cases, r²SCAN+rVV10 had the right sign in 3, and was off by 0.45 eV (55%) on average. One reference was measured in supercritical CO₂, and one is our slope through two measured rates. No barrier of a metal precursor, or on a nitride, was checked. As a rough test of energies, one molecule's ligand exchanges in r²SCAN+rVV10 released this share of a whole cycle's measured heat, which includes the film's condensation: 72% for Al₂O₃. These checks, and any counts of repeated searches, are from calculations in our DFT code, another code. On our DFT code's structures for 81 cases, VASP's barriers and energies differed from that code's by a mean 0.016 eV in r²SCAN+rVV10 (1.4% of their mean size), by 0.009 eV or less in HSE06-D3(BJ) and RPBE (under 1%), and by 0.031 eV in rev-vdW-DF2 (3%). In the 38 quickest of 64 cases that were repeated whole, r²SCAN+rVV10's values differed by a median 0.013 eV (1%). But three of those searches ended with another path or site, and had values up to fourfold, or 1.5 eV, apart. RPBE has no dispersion term, so can put a state that dispersion binds, as it does a large adsorbed molecule, far too high. The methods' agreement is therefore also counted without it. A value “on a cluster” is a hybrid's on the slab, corrected to the named method on a cluster that is cut from it, and so isn't independent of that hybrid's."], "members": [{"member": "SiH₂Me₂", "r²SCAN+rVV10": 1.43, "CCSD(T) on a cluster": 1.73, "HSE06-D3(BJ)": 1.52, "rev-vdW-DF2": 1.44, "RPBE": 1.63, "ωB97M-V on a cluster": 1.65}, {"member": "SiH₃Me", "r²SCAN+rVV10": 1.25, "CCSD(T) on a cluster": 1.6, "HSE06-D3(BJ)": 1.35, "rev-vdW-DF2": 1.27, "RPBE": 1.44, "ωB97M-V on a cluster": 1.52}], "agreement": {"margin": 0.03, "all methods but CCSD(T) on a cluster and RPBE and ωB97M-V on a cluster": {"on_each_member's_sign": {"agree": 2, "disagree": 0}, "on_each_pair's_order": {"agree": 1, "disagree": 0}}, "all methods": {"on_each_member's_sign": {"agree": 2, "disagree": 0}, "on_each_pair's_order": {"agree": 1, "disagree": 0}}, "HSE06-D3(BJ) against r²SCAN+rVV10": {"on_each_member's_sign": {"agree": 2, "disagree": 0}, "on_each_pair's_order": {"agree": 1, "disagree": 0}, "mean_difference": 0.095, "mean_absolute_difference_as_percent_of_the_mean_size": 7.1, "mean_absolute_difference_in_changes_between_members_as_percent_of_their_mean_size": 5.6}, "rev-vdW-DF2 against r²SCAN+rVV10": {"on_each_member's_sign": {"agree": 2, "disagree": 0}, "on_each_pair's_order": {"agree": 1, "disagree": 0}, "mean_difference": 0.015, "mean_absolute_difference_as_percent_of_the_mean_size": 1.1, "mean_absolute_difference_in_changes_between_members_as_percent_of_their_mean_size": 5.6}, "CCSD(T) on a cluster against r²SCAN+rVV10": {"on_each_member's_sign": {"agree": 2, "disagree": 0}, "on_each_pair's_order": {"agree": 1, "disagree": 0}, "mean_difference": 0.325, "mean_absolute_difference_as_percent_of_the_mean_size": 24.3, "mean_absolute_difference_in_changes_between_members_as_percent_of_their_mean_size": 27.8}, "RPBE against r²SCAN+rVV10": {"on_each_member's_sign": {"agree": 2, "disagree": 0}, "on_each_pair's_order": {"agree": 1, "disagree": 0}, "mean_difference": 0.195, "mean_absolute_difference_as_percent_of_the_mean_size": 14.6, "mean_absolute_difference_in_changes_between_members_as_percent_of_their_mean_size": 5.6}, "ωB97M-V on a cluster against r²SCAN+rVV10": {"on_each_member's_sign": {"agree": 2, "disagree": 0}, "on_each_pair's_order": {"agree": 1, "disagree": 0}, "mean_difference": 0.245, "mean_absolute_difference_as_percent_of_the_mean_size": 18.3, "mean_absolute_difference_in_changes_between_members_as_percent_of_their_mean_size": 27.8}}}, {"quantity": "the saddle's energy from the gas, in eV", "methods_and_checks": ["Plane-wave PAW DFT on slabs in VASP 6.6.1, with no zero-point terms. A learned potential proposed the structures, r²SCAN+rVV10 converged them, and any other method is a single point on those. This sort of step missed our check against measurements. Against 4 measured apparent activation energies, of silanes with silica's OH and of water with Al–CH₃, with zero-point terms added, r²SCAN+rVV10 was off by 0.27 eV on average (31% of their mean size), and too low in 2. On the same structures the error was 0.26 eV (30%) in HSE06-D3(BJ), 0.28 eV (33%) in rev-vdW-DF2, 0.48 eV (56%) in RPBE. Of 5 differences over 0.3 eV between those cases, r²SCAN+rVV10 had the right sign in 3, and was off by 0.45 eV (55%) on average. One reference was measured in supercritical CO₂, and one is our slope through two measured rates. No barrier of a metal precursor, or on a nitride, was checked. As a rough test of energies, one molecule's ligand exchanges in r²SCAN+rVV10 released this share of a whole cycle's measured heat, which includes the film's condensation: 72% for Al₂O₃. These checks, and any counts of repeated searches, are from calculations in our DFT code, another code. On our DFT code's structures for 81 cases, VASP's barriers and energies differed from that code's by a mean 0.016 eV in r²SCAN+rVV10 (1.4% of their mean size), by 0.009 eV or less in HSE06-D3(BJ) and RPBE (under 1%), and by 0.031 eV in rev-vdW-DF2 (3%). In the 38 quickest of 64 cases that were repeated whole, r²SCAN+rVV10's values differed by a median 0.013 eV (1%). But three of those searches ended with another path or site, and had values up to fourfold, or 1.5 eV, apart. RPBE has no dispersion term, so can put a state that dispersion binds, as it does a large adsorbed molecule, far too high. The methods' agreement is therefore also counted without it. A value “on a cluster” is a hybrid's on the slab, corrected to the named method on a cluster that is cut from it, and so isn't independent of that hybrid's."], "members": [{"member": "SiH₂Me₂", "r²SCAN+rVV10": 0.72, "CCSD(T) on a cluster": 1.11, "HSE06-D3(BJ)": 0.87, "rev-vdW-DF2": 0.79, "RPBE": 1.36, "ωB97M-V on a cluster": 1.01}, {"member": "SiH₃Me", "r²SCAN+rVV10": 0.54, "CCSD(T) on a cluster": 0.98, "HSE06-D3(BJ)": 0.7, "rev-vdW-DF2": 0.62, "RPBE": 1.17, "ωB97M-V on a cluster": 0.86}], "agreement": {"margin": 0.03, "all methods but CCSD(T) on a cluster and RPBE and ωB97M-V on a cluster": {"on_each_member's_sign": {"agree": 2, "disagree": 0}, "on_each_pair's_order": {"agree": 1, "disagree": 0}}, "all methods": {"on_each_member's_sign": {"agree": 2, "disagree": 0}, "on_each_pair's_order": {"agree": 1, "disagree": 0}}, "HSE06-D3(BJ) against r²SCAN+rVV10": {"on_each_member's_sign": {"agree": 2, "disagree": 0}, "on_each_pair's_order": {"agree": 1, "disagree": 0}, "mean_difference": 0.155, "mean_absolute_difference_as_percent_of_the_mean_size": 24.6, "mean_absolute_difference_in_changes_between_members_as_percent_of_their_mean_size": 5.6}, "rev-vdW-DF2 against r²SCAN+rVV10": {"on_each_member's_sign": {"agree": 2, "disagree": 0}, "on_each_pair's_order": {"agree": 1, "disagree": 0}, "mean_difference": 0.075, "mean_absolute_difference_as_percent_of_the_mean_size": 11.9, "mean_absolute_difference_in_changes_between_members_as_percent_of_their_mean_size": 5.6}, "CCSD(T) on a cluster against r²SCAN+rVV10": {"on_each_member's_sign": {"agree": 2, "disagree": 0}, "on_each_pair's_order": {"agree": 1, "disagree": 0}, "mean_difference": 0.415, "mean_absolute_difference_as_percent_of_the_mean_size": 65.9, "mean_absolute_difference_in_changes_between_members_as_percent_of_their_mean_size": 27.8}, "RPBE against r²SCAN+rVV10": {"on_each_member's_sign": {"agree": 2, "disagree": 0}, "on_each_pair's_order": {"agree": 1, "disagree": 0}, "mean_difference": 0.635, "mean_absolute_difference_as_percent_of_the_mean_size": 100.8, "mean_absolute_difference_in_changes_between_members_as_percent_of_their_mean_size": 5.6}, "ωB97M-V on a cluster against r²SCAN+rVV10": {"on_each_member's_sign": {"agree": 2, "disagree": 0}, "on_each_pair's_order": {"agree": 1, "disagree": 0}, "mean_difference": 0.305, "mean_absolute_difference_as_percent_of_the_mean_size": 48.4, "mean_absolute_difference_in_changes_between_members_as_percent_of_their_mean_size": 16.7}}}, {"quantity": "the adsorption energy, in eV", "methods_and_checks": ["Plane-wave PAW DFT on slabs in VASP 6.6.1, with no zero-point terms. A learned potential proposed the structures, r²SCAN+rVV10 converged them, and any other method is a single point on those. This sort of step missed our check against measurements. Against 4 measured apparent activation energies, of silanes with silica's OH and of water with Al–CH₃, with zero-point terms added, r²SCAN+rVV10 was off by 0.27 eV on average (31% of their mean size), and too low in 2. On the same structures the error was 0.26 eV (30%) in HSE06-D3(BJ), 0.28 eV (33%) in rev-vdW-DF2, 0.48 eV (56%) in RPBE. Of 5 differences over 0.3 eV between those cases, r²SCAN+rVV10 had the right sign in 3, and was off by 0.45 eV (55%) on average. One reference was measured in supercritical CO₂, and one is our slope through two measured rates. No barrier of a metal precursor, or on a nitride, was checked. As a rough test of energies, one molecule's ligand exchanges in r²SCAN+rVV10 released this share of a whole cycle's measured heat, which includes the film's condensation: 72% for Al₂O₃. These checks, and any counts of repeated searches, are from calculations in our DFT code, another code. On our DFT code's structures for 81 cases, VASP's barriers and energies differed from that code's by a mean 0.016 eV in r²SCAN+rVV10 (1.4% of their mean size), by 0.009 eV or less in HSE06-D3(BJ) and RPBE (under 1%), and by 0.031 eV in rev-vdW-DF2 (3%). In the 38 quickest of 64 cases that were repeated whole, r²SCAN+rVV10's values differed by a median 0.013 eV (1%). But three of those searches ended with another path or site, and had values up to fourfold, or 1.5 eV, apart. RPBE has no dispersion term, so can put a state that dispersion binds, as it does a large adsorbed molecule, far too high. The methods' agreement is therefore also counted without it. A value “on a cluster” is a hybrid's on the slab, corrected to the named method on a cluster that is cut from it, and so isn't independent of that hybrid's."], "members": [{"member": "SiH₂Me₂", "r²SCAN+rVV10": -0.71, "CCSD(T) on a cluster": -0.62, "HSE06-D3(BJ)": -0.65, "rev-vdW-DF2": -0.65, "RPBE": -0.27, "ωB97M-V on a cluster": -0.64}, {"member": "SiH₃Me", "r²SCAN+rVV10": -0.71, "CCSD(T) on a cluster": -0.63, "HSE06-D3(BJ)": -0.66, "rev-vdW-DF2": -0.65, "RPBE": -0.28, "ωB97M-V on a cluster": -0.65}], "agreement": {"margin": 0.03, "all methods but CCSD(T) on a cluster and RPBE and ωB97M-V on a cluster": {"on_each_member's_sign": {"agree": 2, "disagree": 0}, "on_each_pair's_order": {"agree": 0, "disagree": 0, "too_close_to_tell": 1}}, "all methods": {"on_each_member's_sign": {"agree": 2, "disagree": 0}, "on_each_pair's_order": {"agree": 0, "disagree": 0, "too_close_to_tell": 1}}, "HSE06-D3(BJ) against r²SCAN+rVV10": {"on_each_member's_sign": {"agree": 2, "disagree": 0}, "on_each_pair's_order": {"agree": 0, "disagree": 0, "too_close_to_tell": 1}, "mean_difference": 0.055, "mean_absolute_difference_as_percent_of_the_mean_size": 7.7, "mean_absolute_difference_in_changes_between_members_as_percent_of_their_mean_size": null}, "rev-vdW-DF2 against r²SCAN+rVV10": {"on_each_member's_sign": {"agree": 2, "disagree": 0}, "on_each_pair's_order": {"agree": 0, "disagree": 0, "too_close_to_tell": 1}, "mean_difference": 0.06, "mean_absolute_difference_as_percent_of_the_mean_size": 8.5, "mean_absolute_difference_in_changes_between_members_as_percent_of_their_mean_size": null}, "CCSD(T) on a cluster against r²SCAN+rVV10": {"on_each_member's_sign": {"agree": 2, "disagree": 0}, "on_each_pair's_order": {"agree": 0, "disagree": 0, "too_close_to_tell": 1}, "mean_difference": 0.085, "mean_absolute_difference_as_percent_of_the_mean_size": 12.0, "mean_absolute_difference_in_changes_between_members_as_percent_of_their_mean_size": null}, "RPBE against r²SCAN+rVV10": {"on_each_member's_sign": {"agree": 2, "disagree": 0}, "on_each_pair's_order": {"agree": 0, "disagree": 0, "too_close_to_tell": 1}, "mean_difference": 0.435, "mean_absolute_difference_as_percent_of_the_mean_size": 61.3, "mean_absolute_difference_in_changes_between_members_as_percent_of_their_mean_size": null}, "ωB97M-V on a cluster against r²SCAN+rVV10": {"on_each_member's_sign": {"agree": 2, "disagree": 0}, "on_each_pair's_order": {"agree": 0, "disagree": 0, "too_close_to_tell": 1}, "mean_difference": 0.065, "mean_absolute_difference_as_percent_of_the_mean_size": 9.2, "mean_absolute_difference_in_changes_between_members_as_percent_of_their_mean_size": null}}}, {"quantity": "the reaction energy, in eV", "methods_and_checks": ["Plane-wave PAW DFT on slabs in VASP 6.6.1, with no zero-point terms. A learned potential proposed the structures, r²SCAN+rVV10 converged them, and any other method is a single point on those. This sort of step missed our check against measurements. Against 4 measured apparent activation energies, of silanes with silica's OH and of water with Al–CH₃, with zero-point terms added, r²SCAN+rVV10 was off by 0.27 eV on average (31% of their mean size), and too low in 2. On the same structures the error was 0.26 eV (30%) in HSE06-D3(BJ), 0.28 eV (33%) in rev-vdW-DF2, 0.48 eV (56%) in RPBE. Of 5 differences over 0.3 eV between those cases, r²SCAN+rVV10 had the right sign in 3, and was off by 0.45 eV (55%) on average. One reference was measured in supercritical CO₂, and one is our slope through two measured rates. No barrier of a metal precursor, or on a nitride, was checked. As a rough test of energies, one molecule's ligand exchanges in r²SCAN+rVV10 released this share of a whole cycle's measured heat, which includes the film's condensation: 72% for Al₂O₃. These checks, and any counts of repeated searches, are from calculations in our DFT code, another code. On our DFT code's structures for 81 cases, VASP's barriers and energies differed from that code's by a mean 0.016 eV in r²SCAN+rVV10 (1.4% of their mean size), by 0.009 eV or less in HSE06-D3(BJ) and RPBE (under 1%), and by 0.031 eV in rev-vdW-DF2 (3%). In the 38 quickest of 64 cases that were repeated whole, r²SCAN+rVV10's values differed by a median 0.013 eV (1%). But three of those searches ended with another path or site, and had values up to fourfold, or 1.5 eV, apart. RPBE has no dispersion term, so can put a state that dispersion binds, as it does a large adsorbed molecule, far too high. The methods' agreement is therefore also counted without it. A value “on a cluster” is a hybrid's on the slab, corrected to the named method on a cluster that is cut from it, and so isn't independent of that hybrid's."], "members": [{"member": "SiH₂Me₂", "r²SCAN+rVV10": -1.46, "CCSD(T) on a cluster": -1.35, "HSE06-D3(BJ)": -1.29, "rev-vdW-DF2": -1.35, "RPBE": -1.08, "ωB97M-V on a cluster": -1.37}, {"member": "SiH₃Me", "r²SCAN+rVV10": -1.46, "CCSD(T) on a cluster": -1.35, "HSE06-D3(BJ)": -1.29, "rev-vdW-DF2": -1.35, "RPBE": -1.06, "ωB97M-V on a cluster": -1.37}], "agreement": {"margin": 0.03, "all methods but CCSD(T) on a cluster and RPBE and ωB97M-V on a cluster": {"on_each_member's_sign": {"agree": 2, "disagree": 0}, "on_each_pair's_order": {"agree": 0, "disagree": 0, "too_close_to_tell": 1}}, "all methods": {"on_each_member's_sign": {"agree": 2, "disagree": 0}, "on_each_pair's_order": {"agree": 0, "disagree": 0, "too_close_to_tell": 1}}, "HSE06-D3(BJ) against r²SCAN+rVV10": {"on_each_member's_sign": {"agree": 2, "disagree": 0}, "on_each_pair's_order": {"agree": 0, "disagree": 0, "too_close_to_tell": 1}, "mean_difference": 0.17, "mean_absolute_difference_as_percent_of_the_mean_size": 11.6, "mean_absolute_difference_in_changes_between_members_as_percent_of_their_mean_size": null}, "rev-vdW-DF2 against r²SCAN+rVV10": {"on_each_member's_sign": {"agree": 2, "disagree": 0}, "on_each_pair's_order": {"agree": 0, "disagree": 0, "too_close_to_tell": 1}, "mean_difference": 0.11, "mean_absolute_difference_as_percent_of_the_mean_size": 7.5, "mean_absolute_difference_in_changes_between_members_as_percent_of_their_mean_size": null}, "CCSD(T) on a cluster against r²SCAN+rVV10": {"on_each_member's_sign": {"agree": 2, "disagree": 0}, "on_each_pair's_order": {"agree": 0, "disagree": 0, "too_close_to_tell": 1}, "mean_difference": 0.11, "mean_absolute_difference_as_percent_of_the_mean_size": 7.5, "mean_absolute_difference_in_changes_between_members_as_percent_of_their_mean_size": null}, "RPBE against r²SCAN+rVV10": {"on_each_member's_sign": {"agree": 2, "disagree": 0}, "on_each_pair's_order": {"agree": 0, "disagree": 0, "too_close_to_tell": 1}, "mean_difference": 0.39, "mean_absolute_difference_as_percent_of_the_mean_size": 26.7, "mean_absolute_difference_in_changes_between_members_as_percent_of_their_mean_size": null}, "ωB97M-V on a cluster against r²SCAN+rVV10": {"on_each_member's_sign": {"agree": 2, "disagree": 0}, "on_each_pair's_order": {"agree": 0, "disagree": 0, "too_close_to_tell": 1}, "mean_difference": 0.09, "mean_absolute_difference_as_percent_of_the_mean_size": 6.2, "mean_absolute_difference_in_changes_between_members_as_percent_of_their_mean_size": null}}}]}